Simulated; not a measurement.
{"formula": "Ba2InF8", "space_group": "C2/m", "property": "electric field gradients and quadrupole couplings", "method": {"name": "r²SCAN", "program": "dft", "known_error": "In our tests on 74 crystals, none a known magnet or with a U, 83 quadrupole couplings lay typically 10% from the measured ones, but small ones can be far off, and in four salts with nearly degenerate d orbitals Fe's Mössbauer splittings were mostly 1.6 to 3 times too large."}, "notes": ["The gradients are for atoms at rest. Vzz is the tensor's principal value of largest size. A coupling is the size of eQVzz/h, for the isotope's tabulated quadrupole moment Q (Stone, IAEA, INDC(NDS)-0833, 2021). A site's number counts its element's sites in the structure's order.", "Spin–orbit coupling is left out, which can move the gradients at and beside In. In our tests it moved some heavy elements' by next to nothing, and Bi's in Bi₂Se₃ by over half.", "The gradients are those of the magnetic state, whose order, uneven filling of the orbitals or slight distortion can give a site a gradient or an asymmetry that the structure's symmetry forbids. Where it makes a site's atoms differ, the largest is given. An NQR line leaves out the hyperfine field of that order, which would split it.", "The remaining notes are on the crystal's structure and ground state.", "Where the moments lie on non-metals, the gap in r²SCAN can be far narrower than a hybrid functional's.", "r²SCAN can choose the wrong magnetic order, or give one to a crystal that really has none."], "caution": "Some of these results are doubtful; see the notes after them.", "structure": {"cell": {"a": 14.996, "b": 4.425, "c": 5.378, "beta": 110.53}, "sites": [["Ba", "4i", 0.3234, 0, 0.3125], ["In", "2a", 0, 0, 0], ["F", "4i", 0.0862, 0, 0.3895], ["F", "4i", 0.1253, 0, 0.9263], ["F", "4i", 0.2803, 0, 0.7496], ["F", "4i", 0.4959, 0, 0.1762]], "relaxed_in": "r²SCAN", "starting_structure": "a calculated one from the Alexandria database"}, "values": {"sites": {"Ba": {"Vzz_1e21_V_per_m2": 12.1, "asymmetry": 0.8, "isotope": "137Ba", "quadrupole_coupling_size_MHz": 69.2, "highest_NQR_line_MHz": 38.1}, "In": {"Vzz_1e21_V_per_m2": 24.6, "asymmetry": 0.22, "Vzz_axis": "along b", "isotope": "115In", "quadrupole_coupling_size_MHz": 460, "highest_NQR_line_MHz": 76.3}, "F1": {"Vzz_1e21_V_per_m2": 8.38, "asymmetry": 0.24}, "F2": {"Vzz_1e21_V_per_m2": 9.07, "asymmetry": 0.18}, "F3": {"Vzz_1e21_V_per_m2": -1.65, "asymmetry": 0.8}, "F4": {"Vzz_1e21_V_per_m2": 24.5, "asymmetry": 0.27}}}, "ground_state": {"method": "r²SCAN", "program": "dft", "energy_above_hull_meV_per_atom": 98, "magnetic_order": "ferromagnetic", "kind_of_order_is_decided_in_this_method": false}, "notes_on_the_results": {"notes": ["By Löwdin's projections, In's p orbital along the axis of Vzz holds 0.30 electrons, and the two across it 0.34 each on average. These counts move charge from anions to cations, so they compare only between sites with like neighbours, and to about 0.03 electron. In our tests an imbalance of under 0.2 electron followed the gradient poorly.", "Where the asymmetry is near 1, Vzz's sign and axis say little.", "The remaining notes are on the crystal's structure and ground state.", "The magnetic order is undecided, since the lowest states are too close to rank with confidence.", "The gap depends on the order: in r²SCAN and on the same k-points, another state, with opposed spins and no net moment, has a gap that is 0.13 eV wider."]}, "run_times": {"this_property": ["r²SCAN single point with electric field gradients (11 atoms, 240 k-points, spin-polarised): 28 s on 16 vCPUs (Intel Xeon).", "r²SCAN single point (11 atoms, 240 k-points, spin-polarised): 15 s on 16 vCPUs (AMD EPYC).", "Together these used 11 vCPU-minutes."]}}